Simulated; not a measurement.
{"material": "ZrO2 with Ca on 3.12% of the cation sites and compensating vacancies on 1.56% of the O sites, as a (111) film at -1% biaxial strain", "series": ["Fluorite oxides with 1 Ca on cation sites and 1 anion vacancy, in a cell of 32 formula units, as a (111) film at -1% strain: the host changes", "ZrO2 with 1 X on cation sites and 1 anion vacancy, in a cell of 32 formula units, as a (111) film at -1% strain: the element X changes", "ZrO2 with 1 Ca on cation sites and 1 anion vacancy, in a cell of 32 formula units, as a (111) film: the strain changes"], "method": "Plane-wave PAW DFT in our DFT code, with static nuclei, in a neutral periodic cell of 32 formula units, Zr31CaO63. Structures were searched with the learned potential PET-MAD, which also proposed the steps, and relaxed on r²SCAN+rVV10's forces at the k-point (¼, ¼, ¼). Values in r²SCAN, PBEsol and LDA are each relaxed again in that functional, on its own lattice, and HSE06's are single points on the r²SCAN+rVV10 structures. Energies, gaps and charges are taken on four k-points that include Γ, after a search for lower electronic states, which also tries spin in the main method, and in the others if the gap is narrow. A gap is between the last filled and the first empty level there, a defect's included. The smooth cutoff is centred at 570 eV, or 510 eV in HSE06. The film is a bulk cell with no surfaces, whose plane is held at this strain from the same composition's stress-free polar phase (positive is tensile). It can stretch and shear out of that plane. The polar phase's long axis is a, its polar and spacer layers alternate along b, and its polar axis is c. Space groups are those of the pure oxides. Each phase was tested for a plateau by relaxing its atoms further, towards 0.001 eV/Å, and then its cell if they moved, and any fall of over 0.5 meV per formula unit was kept. The cations are in one fixed quasi-random arrangement. Coordinations are Hoppe's effective ones, with their weighted bond lengths. PET-MAD tried each compensating vacancy or guest anion on each site in turn, separately in each stress-free phase. The search for the tetragonal phase leans against forms in which Hf and Zr lose their eighth bond, and of two searches for a sevenfold phase, one that keeps it whole is preferred to one that half collapses. Each rival phase is clamped to the same plane, in the lowest of the orientations that fit it best. The polar phase has the film's named orientation, and is listed again in its own lowest one, which is the fair match for its rivals. Lattices are in the first one's axes. The orientations that are tried follow the pure phase's shape and symmetry, so with dopants or vacancies an untried one can lie lower. The other methods keep the main one's orientations, which needn't be their lowest, as the functionals differ in how far they favour a denser one. A phase that wasn't found may last in an orientation that fits less well. Two cells' levels are lined up by the mean electrostatic potential at their O atoms. There is no vibrational, surface or interface energy.", "known_errors": ["The checks against measurements give mean differences, for r²SCAN+rVV10 unless another method is named. Our marks were set beforehand. A value's is in brackets, and changes between compositions or stresses have to be within 50% of their size, with 80% going the right way.", "The polar phase's lattice constants, against measured ones of HfO2 with Ce, Y or Zr and of ZrO2: 0.6% off on 16 values (mark 1%). This met our marks.", "The HSE06 gap, against a film of Hf0.5Zr0.5O2: 6% too high on 1 value (mark 10%). This met our marks.", "The tetragonal phase's energy over the monoclinic's at 0 K, against the heats of that change in hot HfO2 and ZrO2: 28% too high on 2 values (mark 30%); the change is 98% off. This missed our marks.", "Whether the dopants with which one lab found a high remanent polarisation (Y, La, Sr, Ba, Nd, Sm and Er) favour polar over monoclinic HfO2, at 6.25%, more than those with a low one (Al, Ga, In, Mg, Co and Ni): 42 of 42 pairs go the right way. This met our marks. The order within either group wasn't tested.", "Which way HfO2's phases move with more Y, Sr, Ba, Mg or Ce, against experiment: 5 of 6 go the right way. This met our marks. The wrong one is Mg's.", "Other dopants weren't checked, nor the effects of vacancies or strain.", "VASP's r²SCAN+rVV10 differs by 6% on 23 energies (of 36 meV per formula unit on average).", "In undoped crystals, on 33 energies (of 47 meV per formula unit on average), the differences from the RPA are 6% for r²SCAN+rVV10, 33% for r²SCAN, 13% for PBEsol, 35% for LDA and 50% for HSE06.", "A doped cell's stress-free phases are searched twice, the second time harder. So a lower form may remain.", "Another quasi-random arrangement of the dopants changed 84 energies between phases by 24% on average, and 28 meV per formula unit at most."], "energy_over_the_polar_phase_meV_per_formula_unit": {"antipolar orthorhombic (Pbca)": {"r²SCAN+rVV10": -15.4, "r²SCAN": -12.0, "PBEsol": -12.5, "LDA": -14.1, "HSE06": -9.4, "methods_agree_on_the_sign": "yes"}, "tetragonal (P4₂/nmc)": {"r²SCAN+rVV10": 7.2, "r²SCAN": 12.6, "PBEsol": 7.6, "LDA": -10.7, "HSE06": 13.8, "methods_agree_on_the_sign": "no"}, "best-oriented polar": {"r²SCAN+rVV10": 0.0, "r²SCAN": 0.0, "PBEsol": 0.0, "LDA": 0.0, "HSE06": 0.0, "methods_agree_on_the_sign": "too close to tell"}}, "lowest_of_these": {"r²SCAN+rVV10": "antipolar", "r²SCAN": "antipolar", "PBEsol": "antipolar", "LDA": "antipolar", "HSE06": "antipolar"}, "changes": {"from": "ZrO2 with Ca on 3.12% of the cation sites and compensating vacancies on 1.56% of the O sites, as a (111) film at 0% biaxial strain", "the antipolar orthorhombic (Pbca) phase's energy over that of the polar phase in the film's named orientation, in meV per formula unit": {"r²SCAN+rVV10": -4.4, "r²SCAN": -4.4, "PBEsol": -3.9, "LDA": -3.8, "HSE06": -4.3, "methods_agree_on_the_sign": "yes"}, "the tetragonal (P4₂/nmc) phase's energy over that of the polar phase in the film's named orientation, in meV per formula unit": {"r²SCAN+rVV10": -7.3, "r²SCAN": -6.8, "PBEsol": -7.1, "LDA": -9.1, "HSE06": -7.1, "methods_agree_on_the_sign": "yes"}, "the best-oriented polar phase's energy over that of the polar phase in the film's named orientation, in meV per formula unit": {"r²SCAN+rVV10": 0.0, "r²SCAN": 0.0, "PBEsol": 0.0, "LDA": 0.0, "HSE06": 0.0, "methods_agree_on_the_sign": "too close to tell"}, "the polar phase's gap, in eV": {"r²SCAN+rVV10": 0.01, "r²SCAN": 0.02, "PBEsol": 0.02, "LDA": 0.02, "HSE06": 0.02, "methods_agree_on_the_sign": "too close to tell"}, "the polar phase's last filled and first empty levels, in eV": {"HSE06": [0.0, 0.02]}}, "phases": {"polar orthorhombic (Pca2₁)": {"search": "PET-MAD relaxed 17 starts, of which 17 kept this phase, and r²SCAN+rVV10 refined 1.", "r²SCAN+rVV10": {"a_b_c_A": [5.25, 5.049, 5.087], "angles_deg": [89.2, 89.3, 89.3], "volume_per_cation_site_A3": 33.7, "by_element": {"Ca": {"coordination": 6.0, "bond_A": 2.293, "bader_charge_e": 1.58}, "Zr": {"coordination": 6.7, "bond_A": 2.137, "bader_charge_e": 2.69}, "O": {"coordination": 3.4, "bond_A": 2.138, "bader_charge_e": -1.35}}, "mean_anion_shifts_from_fluorite_A": {"tetragonal_along_a": 0.344, "polar_along_c": 0.282, "antipolar_along_c": 0.276}, "mean_stress_in_the_plane_GPa": -3.6, "rms_shift_from_the_pure_phase_A": 0.09}, "r²SCAN": {"a_b_c_A": [5.265, 5.061, 5.101], "angles_deg": [89.2, 89.3, 89.3]}, "PBEsol": {"a_b_c_A": [5.236, 5.04, 5.075], "angles_deg": [89.2, 89.3, 89.3]}, "LDA": {"a_b_c_A": [5.192, 5.006, 5.035], "angles_deg": [89.2, 89.3, 89.3]}, "gap_eV": {"r²SCAN+rVV10": 3.9, "r²SCAN": 3.97, "PBEsol": 3.51, "LDA": 3.48, "HSE06": 5.04}, "lowest_sites_found": [{"what": "anion vacancy", "bonded_sites": ["Ca", "Zr", "Zr"], "nearest_dopant_A": 2.0}]}, "monoclinic (P2₁/c)": {"search": "PET-MAD relaxed 18 starts, of which 18 kept this phase, and r²SCAN+rVV10 refined 2.", "not_found": "In r²SCAN+rVV10 it relaxed to a structure nearer to the tetragonal phase. It ended 0.11 Å rms from the pure tetragonal phase, with 0 atoms over 0.7 Å from its sites, and 5% of the way to the antipolar phase. That end lies at +11.1 meV per formula unit from the polar phase."}, "antipolar orthorhombic (Pbca)": {"search": "PET-MAD relaxed 21 starts, of which 21 kept this phase, and r²SCAN+rVV10 refined 2.", "r²SCAN+rVV10": {"a_b_c_A": [5.25, 5.029, 5.088], "angles_deg": [89.4, 89.3, 89.5], "volume_per_cation_site_A3": 33.58, "by_element": {"Ca": {"coordination": 5.9, "bond_A": 2.297, "bader_charge_e": 1.58}, "Zr": {"coordination": 6.7, "bond_A": 2.141, "bader_charge_e": 2.69}, "O": {"coordination": 3.4, "bond_A": 2.142, "bader_charge_e": -1.35}}, "mean_stress_in_the_plane_GPa": -2.6}, "r²SCAN": {"a_b_c_A": [5.262, 5.041, 5.102], "angles_deg": [89.4, 89.3, 89.5]}, "PBEsol": {"a_b_c_A": [5.238, 5.018, 5.076], "angles_deg": [89.4, 89.2, 89.5]}, "LDA": {"a_b_c_A": [5.197, 4.983, 5.036], "angles_deg": [89.4, 89.2, 89.4]}, "gap_eV": {"r²SCAN+rVV10": 4.08, "r²SCAN": 4.15, "PBEsol": 3.65, "LDA": 3.62, "HSE06": 5.22}, "last_filled_and_first_empty_levels'_shifts_from_the_polar_phase_eV": {"HSE06": [-0.12, 0.06]}, "lowest_sites_found": [{"what": "anion vacancy", "bonded_sites": ["Ca", "Zr", "Zr"], "nearest_dopant_A": 2.0}]}, "tetragonal (P4₂/nmc)": {"search": "PET-MAD relaxed 19 starts, of which 19 kept this phase, and r²SCAN+rVV10 refined 3.", "r²SCAN+rVV10": {"a_b_c_A": [5.191, 5.083, 5.084], "angles_deg": [88.9, 90.0, 89.6], "volume_per_cation_site_A3": 33.52, "by_element": {"Ca": {"coordination": 6.7, "bond_A": 2.318, "bader_charge_e": 1.58}, "Zr": {"coordination": 6.7, "bond_A": 2.153, "bader_charge_e": 2.69}, "O": {"coordination": 3.4, "bond_A": 2.157, "bader_charge_e": -1.35}}, "mean_stress_in_the_plane_GPa": -1.0, "rms_shift_from_the_pure_phase_A": 0.1, "share_of_Hf_and_Zr_with_eight_bonds_of_those_that_vacancies_allow": 1}, "r²SCAN": {"a_b_c_A": [5.215, 5.094, 5.096], "angles_deg": [88.9, 89.9, 89.5]}, "PBEsol": {"a_b_c_A": [5.171, 5.071, 5.071], "angles_deg": [88.9, 90.1, 89.7]}, "LDA": {"a_b_c_A": [5.109, 5.032, 5.032], "angles_deg": [88.9, 90.2, 89.9]}, "gap_eV": {"r²SCAN+rVV10": 4.43, "r²SCAN": 4.46, "PBEsol": 3.91, "LDA": 3.85, "HSE06": 5.57}, "last_filled_and_first_empty_levels'_shifts_from_the_polar_phase_eV": {"HSE06": [-0.09, 0.43]}, "lowest_sites_found": [{"what": "anion vacancy", "bonded_sites": ["Ca", "Zr", "Zr", "Zr"], "nearest_dopant_A": 2.1}]}, "best-oriented polar": {"search": "PET-MAD relaxed 22 starts, of which 22 kept this phase, and r²SCAN+rVV10 refined 2.", "r²SCAN+rVV10": {"a_b_c_A": [5.25, 5.049, 5.087], "angles_deg": [89.2, 89.3, 89.3], "volume_per_cation_site_A3": 33.7, "by_element": {"Ca": {"coordination": 6.0, "bond_A": 2.293, "bader_charge_e": 1.58}, "Zr": {"coordination": 6.7, "bond_A": 2.137, "bader_charge_e": 2.69}, "O": {"coordination": 3.4, "bond_A": 2.138, "bader_charge_e": -1.35}}, "mean_stress_in_the_plane_GPa": -3.6}, "r²SCAN": {"a_b_c_A": [5.265, 5.061, 5.101], "angles_deg": [89.2, 89.3, 89.3]}, "PBEsol": {"a_b_c_A": [5.236, 5.04, 5.075], "angles_deg": [89.2, 89.3, 89.3]}, "LDA": {"a_b_c_A": [5.192, 5.006, 5.035], "angles_deg": [89.2, 89.3, 89.3]}, "gap_eV": {"r²SCAN+rVV10": 3.9, "r²SCAN": 3.97, "PBEsol": 3.51, "LDA": 3.48, "HSE06": 5.04}, "last_filled_and_first_empty_levels'_shifts_from_the_polar_phase_eV": {"HSE06": [0.0, 0.0]}}, "non-polar orthorhombic (Pbcn)": {"not_found": "It wasn't found without stress, so it wasn't tried as a film."}}, "r²SCAN+rVV10_structure_of_the_polar_phase": {"cell_A": [[10.5, 0.07, 0.07], [0.06, 10.098, 0.07], [0.06, 0.07, 10.173]], "fractional_positions": {"Ca": "0.0124 0.0082 0.0080", "Zr": "0.0169 0.0083 0.4984; 0.9861 0.2417 0.2473; 0.9863 0.2405 0.7501; 0.0141 0.5127 0.0022; 0.0173 0.5043 0.4968; 0.9859 0.7426 0.2531; 0.9896 0.7336 0.7318; 0.2343 0.0112 0.2514; 0.2327 0.0102 0.7528; 0.2632 0.2395 0.9980; 0.2661 0.2398 0.4999; 0.2352 0.5107 0.2486; 0.2354 0.5076 0.7522; 0.2669 0.7448 0.9992; 0.2694 0.7430 0.5003; 0.5170 0.0097 0.9989; 0.5173 0.0095 0.4990; 0.4834 0.2418 0.2486; 0.4842 0.2403 0.7479; 0.5102 0.5039 0.0015; 0.5156 0.5070 0.5020; 0.4829 0.7422 0.2508; 0.4846 0.7426 0.7492; 0.7381 0.0138 0.2457; 0.7377 0.0125 0.7470; 0.7671 0.2420 0.9992; 0.7679 0.2410 0.4993; 0.7355 0.5067 0.2540; 0.7354 0.5084 0.7541; 0.7478 0.7377 0.0109; 0.7636 0.7421 0.5019", "O": "0.1361 0.1505 0.1299; 0.1179 0.1475 0.3772; 0.1326 0.1426 0.6235; 0.1256 0.1578 0.8708; 0.0658 0.4163 0.1820; 0.1854 0.4098 0.4291; 0.0683 0.4113 0.6796; 0.1848 0.4169 0.9352; 0.1318 0.6504 0.1240; 0.1185 0.6449 0.3756; 0.1351 0.6428 0.6218; 0.1105 0.6490 0.8730; 0.0719 0.9109 0.2068; 0.1892 0.9146 0.4408; 0.0630 0.9114 0.6870; 0.1832 0.9036 0.9241; 0.3851 0.1057 0.1243; 0.3686 0.1066 0.3756; 0.3844 0.1061 0.6253; 0.3690 0.1034 0.8751; 0.3178 0.3424 0.1801; 0.4359 0.3395 0.4328; 0.3167 0.3406 0.6806; 0.4336 0.3391 0.9286; 0.3831 0.6066 0.1271; 0.3674 0.6061 0.3760; 0.3848 0.6061 0.6268; 0.3638 0.6078 0.8759; 0.3205 0.8431 0.1790; 0.4366 0.8417 0.4292; 0.3179 0.8402 0.6806; 0.4401 0.8405 0.9310; 0.6311 0.1454 0.1231; 0.6192 0.1451 0.3730; 0.6331 0.1460 0.6228; 0.6163 0.1447 0.8741; 0.5670 0.4095 0.1825; 0.6843 0.4103 0.4324; 0.5686 0.4119 0.6851; 0.6848 0.4151 0.9339; 0.6283 0.6404 0.1310; 0.6157 0.6458 0.3793; 0.6352 0.6440 0.6296; 0.6110 0.6430 0.8796; 0.5775 0.9037 0.1734; 0.6867 0.9098 0.4254; 0.5701 0.9101 0.6782; 0.6981 0.9113 0.9271; 0.8761 0.1181 0.1304; 0.8694 0.1045 0.3757; 0.8848 0.1072 0.6236; 0.8630 0.1142 0.8702; 0.8186 0.3466 0.1779; 0.9340 0.3408 0.4280; 0.8161 0.3422 0.6781; 0.9305 0.3530 0.9238; 0.8788 0.6093 0.1261; 0.8654 0.6079 0.3762; 0.8839 0.6012 0.6247; 0.8666 0.6399 0.8777; 0.8315 0.8517 0.1590; 0.9359 0.8360 0.4379; 0.8203 0.8409 0.6825"}}, "run_times": ["one phase's search with PET-MAD, and its r²SCAN+rVV10 relaxations in our DFT code, 10 runs (95 atoms): 512 to 3,017 s each on 4 vCPUs (AMD EPYC).", "tighter r²SCAN+rVV10 relaxations of the phases in our DFT code, 5 runs (95 atoms): 60 to 123 s each on 8 vCPUs (AMD EPYC, Intel Xeon).", "one phase's r²SCAN+rVV10 relaxations in our DFT code as a clamped film, with starts and steps from PET-MAD, 5 runs (95 atoms): 186 to 456 s each on 8 vCPUs (AMD EPYC, Intel Xeon).", "r²SCAN+rVV10 single points in our DFT code, with a search for lower electronic states and Bader charges (95 atoms): 2,475 s on 8 vCPUs (Intel Xeon).", "the phases, bands and saddle relaxed again in r²SCAN, in our DFT code, with steps from PET-MAD (95 atoms): 3,495 s on 8 vCPUs (Intel Xeon).", "tighter r²SCAN relaxations of the phases in our DFT code (95 atoms): 404 s on 8 vCPUs (Intel Xeon).", "r²SCAN single points in our DFT code, with a search for lower electronic states (95 atoms): 824 s on 8 vCPUs (Intel Xeon).", "the phases, bands and saddle relaxed again in PBEsol, in our DFT code, with steps from PET-MAD (95 atoms): 1,128 s on 8 vCPUs (Intel Xeon).", "tighter PBEsol relaxations of the phases in our DFT code (95 atoms): 119 s on 8 vCPUs (Intel Xeon).", "PBEsol single points in our DFT code, with a search for lower electronic states (95 atoms): 139 s on 8 vCPUs (Intel Xeon).", "the phases, bands and saddle relaxed again in LDA, in our DFT code, with steps from PET-MAD (95 atoms): 3,031 s on 8 vCPUs (Intel Xeon).", "tighter LDA relaxations of the phases in our DFT code (95 atoms): 114 s on 8 vCPUs (AMD EPYC).", "LDA single points in our DFT code, with a search for lower electronic states (95 atoms): 142 s on 8 vCPUs (Intel Xeon).", "HSE06 single points in our DFT code, with a search for lower electronic states (95 atoms): 3,265 s on 16 vCPUs (Intel Xeon)."]}